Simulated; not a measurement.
{"formula": "MoSi2", "space_group": "I4/mmm", "property": "phonon spectrum", "method": {"name": "harmonic phonons by finite displacements in r²SCAN", "program": "The DFT code for the forces and phonopy 4.13 for the interpolation, with our own scripts for the force constants and sums", "known_error": "In our tests on crystals that r²SCAN makes metals without moments, the entropy at 298 K was typically 2% from the measured one and at worst 13% too low (13 crystals), the highest optical frequency at Γ, without any longitudinal shift, typically 4% and at worst 14% (14), and the zone's boundary wasn't tested."}, "notes": ["The force constants are from frozen waves at 14 distinct wavevectors, on a superlattice that is at least 15 Å across.", "The electrons are smeared by 0.15 eV, which weakens any anomaly that comes from the Fermi surface.", "The sums over the modes are given whether or not the crystal survives to each temperature, and leave out anharmonicity, thermal expansion and the electrons' part.", "The k-points can move a metal's low modes far: in our tests a denser mesh raised one by half in one metal, and made a large imaginary one real in another.", "An instability that the Fermi surface causes between the calculated wavevectors could be missed, as could a weak one to a uniform strain.", "The Debye temperature is that of a Debye spectrum with the same mean frequency, and can lie far from the usual one, which rests on the sound waves.", "The dispersion's lines are in the reciprocal axes of the conventional cell, and run from Γ up to the wave that doubles the primitive cell. A point with * is interpolated, which is least sure for the lowest branches, and can make a real mode imaginary.", "Wavevectors q are in the reciprocal axes of the conventional cell."], "structure": {"cell": {"a": 3.202, "c": 7.819}, "sites": [["Mo", "2a", 0, 0, 0], ["Si", "4e", 0, 0, 0.3353]], "relaxed_in": "r²SCAN", "starting_structure": "a measured one from the Crystallography Open Database"}, "values": {"has_imaginary_modes": false, "highest_frequency_cm-1": 462, "optical_frequencies_at_gamma_cm-1": [279, 279, 324, 332, 332, 441], "frequencies_at_zone_boundary_cm-1": {"q = (0, 0, 1)": [190, 190, 248, 248, 261, 314, 314, 366, 432], "q = (1/2, 0, 1/2)": [194, 211, 259, 274, 290, 294, 305, 405, 435], "q = (1/2, 1/2, 0)": [211, 227, 268, 287, 290, 314, 381, 386, 400]}, "dispersion_cm-1": {"(ζ, 0, 0)": {"ζ = 0": [0, 0, 0, 279, 279, 324, 332, 332, 441], "ζ = 1/4*": [136, 139, 185, 284, 299, 302, 344, 369, 447], "ζ = 1/2*": [194, 221, 258, 263, 268, 294, 343, 359, 459], "ζ = 3/4*": [194, 229, 229, 245, 281, 312, 330, 364, 443], "ζ = 1": [190, 190, 248, 248, 261, 314, 314, 366, 432]}, "(ζ, ζ, 0)": {"ζ = 0": [0, 0, 0, 279, 279, 324, 332, 332, 441], "ζ = 1/8*": [86, 103, 149, 280, 295, 329, 340, 364, 437], "ζ = 1/4*": [157, 177, 251, 252, 283, 323, 359, 372, 447], "ζ = 3/8*": [199, 215, 249, 282, 287, 321, 363, 378, 417], "ζ = 1/2": [211, 227, 268, 287, 290, 314, 381, 386, 400]}, "(0, 0, ζ)": {"ζ = 0": [0, 0, 0, 279, 279, 324, 332, 332, 441], "ζ = 1/4*": [64, 64, 100, 275, 275, 330, 330, 353, 436], "ζ = 1/2*": [123, 123, 182, 266, 266, 325, 325, 389, 431], "ζ = 3/4*": [169, 169, 238, 256, 256, 318, 318, 377, 436], "ζ = 1": [190, 190, 248, 248, 261, 314, 314, 366, 432]}}, "density_of_states": {"bin_width_cm-1": 25, "percent_of_modes": [0, 0, 0, 0, 1, 1, 2, 5, 9, 8, 15, 16, 10, 6, 7, 7, 5, 6, 1]}, "mean_frequency_cm-1": 294, "mean_frequency_by_element_cm-1": {"Mo": 236, "Si": 323}, "debye_temperature_of_the_mean_frequency_K": 564, "widest_gap_cm-1": 0, "zero_point_energy_meV_per_atom": 54.6, "vibrational_free_energy_meV_per_atom": {"50 K": 55, "100 K": 54, "200 K": 46, "298 K": 31, "600 K": -57, "1000 K": -231}, "vibrational_entropy_J_per_K_mol_atoms": {"50 K": 0.3, "100 K": 2.9, "200 K": 11.6, "298 K": 19.3, "600 K": 35.2, "1000 K": 47.6}, "isochoric_heat_capacity_J_per_K_mol_atoms": {"50 K": 1.1, "100 K": 7.6, "200 K": 17.3, "298 K": 21.0, "600 K": 23.9, "1000 K": 24.6}, "isochoric_specific_heat_at_298_K_J_per_g_K": 0.414, "mean_on_site_force_constant_N_per_m": {"Mo": 335, "Si": 180}, "rms_displacement_along_one_axis_at_298_K_Å": {"Mo": 0.044, "Si": 0.06}, "rms_displacement_along_one_axis_at_0_K_Å": {"Mo": 0.028, "Si": 0.045}, "rms_displacement_by_axis_at_298_K_Å": {"Mo": {"c": 0.043, "perpendicular to c": 0.044}, "Si": {"c": 0.055, "perpendicular to c": 0.062}}}, "measured": ["Measured: Debye temperature 684 K.", "Measured: heat capacity 64.85 J/(mol K) (298.15 K).", "Measured: heat capacity 21.6 J/(K·mol of atoms) (303 K, 97.8% MoSi2, with Fe2O3 and SiO2 impurities).", "Measured: heat capacity 64.14 J/(mol K) (300 K).", "Measured: highest zone-centre phonon 440 cm⁻¹ (Raman scattering).", "Measured: standard entropy 65 J/(mol K) (tetragonal, 298.15 K).", "Measured: standard entropy 65.1 J/(mol K) (298 K).", "Measured: standard entropy 67.8 J/(mol K), or 22.6 J/(K·mol of atoms)."], "ground_state": {"method": "r²SCAN", "program": "dft", "energy_above_hull_meV_per_atom": 0, "magnetic_order": "none"}, "notes_on_the_results": {"notes": ["The zone's boundary is listed only where a wave doubles the cell. The softest mode there has 86% of its kinetic energy on Mo and 14% on Si, and moves the atoms mostly perpendicular to c. Mo moves furthest.", "The spectrum has no gap wider than 6 cm⁻¹."]}, "run_times": {"this_property": ["r²SCAN single point, 43 runs: from 7 s (3 atoms, 3,240 k-points) to 1.8 min (18 atoms, 540 k-points) on 16 vCPUs, summing to 27 min.", "phonopy, phonon spectrum and thermal properties from given force constants (3 atoms): 2 s on 4 vCPUs (Intel Xeon).", "phonopy, phonon density of states from given force constants (3 atoms): 2 s on 4 vCPUs (Intel Xeon).", "phonopy, phonon dispersion from given force constants (3 atoms): 1 s on 4 vCPUs (Intel Xeon).", "Together these used 7.3 vCPU-hours."]}}